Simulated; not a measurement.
{"formula": "CsLiSnAs2", "space_group": "C2/m", "property": "spin–orbit splittings at the band edges", "method": {"name": "r²SCAN with spin–orbit coupling", "program": "dft", "known_error": "In our tests on 11 semiconductors with no atom heavier than tellurium, r²SCAN's split-off energies were typically 5% under the measured ones (in Carrier and Wei, arXiv:cond-mat/0403409), while its gaps are usually too narrow, and its spin splittings have had only one test against measurement (Sakano et al., arXiv:1205.3005)."}, "notes": ["The bands, and so the gap, were made self-consistent with spin–orbit coupling, with no atom moved.", "The crystal has an inversion, which with time reversal keeps every level twofold, so no band's spins are split.", "Coordinates of k are in the reciprocal axes of the conventional cell."], "caution": "The crystal's structure or ground state is in some doubt; see the notes after the results.", "values": {"r²SCAN_gap_without_the_coupling_eV": 0.37, "r²SCAN_gap_with_the_coupling_eV": 0.38, "valence_top_at": "near k = (0.92, 0, 0.33)", "conduction_bottom_at": "Γ", "valence_spin_splitting_meV": 0, "valence_spin_splitting_coefficient_α_eV_Å": 0, "conduction_spin_splitting_meV": 0, "conduction_spin_splitting_coefficient_α_eV_Å": 0}, "structure": {"cell": {"a": 13.927, "b": 4.265, "c": 10.386, "beta": 99.15}, "sites": [["Cs", "4i", 0.1468, 0, 0.1618], ["Li", "4i", 0.1839, 0, 0.5613], ["Sn", "4i", 0.4431, 0, 0.338], ["As", "4i", 0.1238, 0, 0.8023], ["As", "4i", 0.3726, 0, 0.561]], "relaxed_in": "r²SCAN+rVV10", "starting_structure": "a calculated one from the Alexandria database"}, "ground_state": {"method": "r²SCAN+rVV10", "program": "dft", "energy_above_hull_meV_per_atom": 39, "magnetic_order": "none"}, "notes_on_the_results": {"notes": ["Without the coupling, neither edge is a threefold level that lies clear of the other bands, so no split-off energy is given.", "The remaining notes are on the crystal's structure and ground state.", "The crystal lies 39 meV per atom above another structure of this formula, one from our own calculations in space group I-4m2.", "In r²SCAN+rVV10, a gap as narrow as this crystal's is often half the real one, or less."]}, "run_times": {"this_property": ["r²SCAN single point, 2 runs (10 atoms): 6 s (36 k-points) and 13 s (144 k-points) on 4 vCPUs (Intel Xeon).", "r²SCAN single point with band energies (10 atoms, 96 k-points, bands at 140 k-points): 19 s on 16 vCPUs (Intel Xeon).", "r²SCAN single point with band energies (10 atoms, 96 k-points, bands at 21 k-points): 20 s on 4 vCPUs (Intel Xeon).", "r²SCAN+SOC single point with band energies (10 atoms, 60 k-points, with a search for the band edges over many further k-points): 8 s on 16 vCPUs (AMD EPYC).", "Together these used 9.8 vCPU-minutes."]}}